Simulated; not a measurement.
{"formula": "IrPdAs", "space_group": "P4/nmm", "property": "optical response and colour of a metal", "method": {"name": "r²SCAN", "program": "dft", "known_error": "In our tests on 21 metals, its reflectance near 633 nm missed the measured one by 4 percentage points in the median, but by 19 to 28 in copper, TiN and AuAl₂, and in an earlier test by 38 in VN."}, "notes": ["The spectrum is that of independent particles, without local fields or spin–orbit coupling. The free electrons' damping isn't calculated, but taken as 0.1 eV. The transitions between bands are smeared by 0.1 eV, and their lifetimes, which would smooth peaks and dips, are left out.", "A reflectance is a flat surface's at normal incidence, and the colour is that of its mirror reflection in daylight. They and ε are means over polarisations. The film is free-standing and has that mean ε, and the sunlight is AM1.5G. The sphere is far smaller than the wavelength, and a value for a range is a mean over photon energy.", "The lowest plasmon is taken as the first energy at which ε₁ rises through zero with an ε₂ under 2, or under 5 if that zero is sharp. The strongest peak of energy loss can lie far higher. Over 8 eV ε₁ often grazes zero, so the plasmon can be many eV wide, and another zero could have counted. Its energy hasn't been tested against measurement."], "values": {"unscreened_plasma_energy_of_free_electrons_eV": 3.06, "least_unscreened_plasma_energy_over_polarisations_eV": 2.75, "polarisation_of_plasmon_and_onset": "across c", "lowest_plasmon_eV": 21.12, "interband_onset_eV": null, "reflectance_percent": {"450 nm": 48, "550 nm": 57, "633 nm": 60, "650 nm": 60}, "permittivity_at_633_nm": {"ε1": 3.3, "ε2": 33}, "interband_ε2": {"0.5 eV": 7.3, "0.75 eV": 14, "1 eV": 16, "1.25 eV": 19, "1.5 eV": 25, "2 eV": 31, "3 eV": 14, "5 eV": 8.3}, "colour_CIELAB": {"L*": 80, "a*": -1, "b*": 7, "C*": 7}, "sunlight_absorbed_by_an_opaque_piece_percent": 47, "daylight_through_a_10_nm_film_percent": 18, "width_of_hyperbolic_range_eV": 0.0, "absorption_of_a_small_sphere_in_water_um2_per_um3": {"400 to 700 nm": 14, "700 to 1350 nm": 2.7}, "mean_interband_ε2_from_800_to_2500_nm": 17}, "structure": {"origin_choice": 2, "cell": {"a": 3.946, "c": 6.147}, "sites": [["Ir", "2a", 0.75, 0.25, 0], ["Pd", "2c", 0.25, 0.25, 0.3702], ["As", "2c", 0.25, 0.25, 0.7586]], "relaxed_in": "r²SCAN", "starting_structure": "a calculated one from the Alexandria database"}, "ground_state": {"method": "r²SCAN", "program": "dft", "energy_above_hull_meV_per_atom": 74, "magnetic_order": "none"}, "notes_on_the_results": {"notes": ["The free electrons' plasma energy is 3.06 eV (3.2 across c and 2.7 along c). The plasmon is given for light polarised across c, where the crystal conducts best. That polarisation's ε₁ first rises through zero at 0.53 eV, but with an ε₂ of 16 that is too damped to count as a plasmon. The lowest zero that is sharp, or has little loss, is the plasmon at 21.12 eV.", "Up to 8 eV, the mean ε₂ of the transitions between bands has local peaks of 37 at 1.8 eV and 8.2 at 7.2 eV. For light polarised across c, the ε₂ of the transitions between bands is already over 1 at 0.3 eV, the lowest energy that is looked at, so no onset is given. A clear window, in which it stays under 1 just above the plasmon, is looked for only where the plasmon lies under 5 eV.", "At 633 nm, by axis, ε is 8.7 + 30i across c and −7.7 + 39i along c. Depending on the polarisation, it reflects 57% across c and 67% along c, a contrast of 11 points by the unrounded values.", "The absorption of a small sphere of it in water has no strong, clear peak between 0.5 and 5 eV, but rises to 52 μm² per μm³ by 5 eV. The sphere's plasmon needs ε₁ near −3.5 and a small ε₂.", "From 4.02 eV to 5.30 eV, ε₁ is negative for one polarisation and positive for another, and that is the widest of several such stretches. But to count as hyperbolic it has to be larger in size than ε₂ in both, and no such range is 0.05 eV wide. Within that stretch it comes nearest at 4.36 eV, where ε is −2.0 + 10i across c and 2.6 + 10i along c."]}, "run_times": {"this_property": ["r²SCAN single point with independent-particle optics (6 atoms, 640 k-points, 320-point k-mesh for the optics, 102 bands, k·p interpolation between the k-points): 49 s on 4 vCPUs (AMD EPYC)."]}}